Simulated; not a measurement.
{"fragment": "H2", "formula": "H2", "face": "Pt(111)", "about": "Part of a network of reactions for the thermal atomic layer deposition of Pt on itself. The slab was cut from the crystal at rev-vdW-DF2's lattice (a = 3.954 Å), and is 6.8 Å thick, with its lowest 50% of atoms held. In rev-vdW-DF2's tests of this slab with Cl, CO and an adatom, a finer k-mesh than the energies' moved an energy of adsorption by up to 0.02 eV (1.5%), a wider cell (where the site was the same) by 0.03 eV (1.7%), and more held layers by 0.04 eV (2.7%), where the percentages are of those energies' mean size.", "method": "Plane-wave PAW DFT. rev-vdW-DF2 made the structures and vibrations, from starts that learned potentials proposed, and r²SCAN+rVV10, optB88-vdW and RPBE are single points on those structures. optB88-vdW is close kin to rev-vdW-DF2, so their agreement shows little, and RPBE has no dispersion, so it binds large fragments too weakly. A star marks what is adsorbed. Each fragment is alone in its cell on a clean face, where a film that grows is crowded and rough. Energies are electronic, with no zero-point energy unless they say so. The slab is Pt76, with its lowest 38 atoms held, in a cell of 1.29 nm² by 22.5 Å, with a dipole correction. Its k-mesh is 2×2 shifted for structures and 3×3 shifted for energies, which are extrapolated from a Gaussian smearing of 0.2 eV. Each energy had a search for lower electronic states. rev-vdW-DF2's also tested for a magnet, and the other methods have spin only where it found one. Free molecules and solids were relaxed in rev-vdW-DF2 too, in cells and meshes of their own, and each method has one cutoff for them and the slab. Atoms count as bonded within 1.22 times the sum of their covalent radii plus 0.1 Å, and hollows of different stacking aren't told apart. Wavenumbers are with the slab held still, so by the reduced mass the stretch of a bond to one of its atoms is too low, by up to about half where that atom is much the lighter.", "search": "The learned potential PET-MAD relaxed 40 starts, which were made by bringing the free molecule down onto the face, so a form that lies behind a barrier isn't among them. It then tried 16 changes to the lowest. Another learned potential relaxed 48 more starts. DFT relaxed 5 of the proposed structures.", "known_errors": ["Against 9 binding energies of H, O and small molecules on Ru, Rh and Ir, derived from measurements, the mean absolute error was 0.33 eV (29% of the mean size) in rev-vdW-DF2, 0.49 (43%) in r²SCAN+rVV10, 0.33 (29%) in optB88-vdW and 0.29 (25%) in RPBE. In rev-vdW-DF2, all of them were too strong. RPBE's error is mostly that of NH₃ and two alkanes, which it binds too weakly or not at all. In rev-vdW-DF2, 7 differences between them of over 0.2 eV (0.61 on average) were 25% off, and 100% had the right sign. So rev-vdW-DF2 missed our pass mark (0.2 eV and 25%, with differences under 50% off and 85% right in sign). Trends between faces are barely tested. No measured case had a halogen, a precursor or a large ligand, or was on Mo or a compound.", "A random 75 early fragments were searched again, about three times as hard and from another seed. In rev-vdW-DF2 that found a state over 0.1 eV lower (3% of a mean formation energy) in 6 of them, by at most 0.8 eV. The larger ones among them had had about 50 to 65 starts on PET-MAD, where later ones have 112."], "first_starts_that_became_something_else_on_PET-MAD": {"2 H*": 36}, "adsorption_energy_eV": {"reaction": "H2(g) → H2*", "rev-vdW-DF2": -0.06, "r²SCAN+rVV10": -0.08, "optB88-vdW": -0.07, "RPBE": 0.04, "range": "0.12 eV, of values near zero (0.02 eV without RPBE)", "signs": "differ, but only by RPBE's"}, "desorption": {"about": "Whole, by detailed balance with an ideal gas, assuming that every collision sticks with no barrier, on 15 sites a nm². It may react sooner. The adsorbate's atoms vibrate harmonically on a rigid slab, with imaginary modes and those under 50 cm⁻¹ raised to that, which understates the entropy of what is loosely bound.", "°C": [200, 300, 400], "rev-vdW-DF2_zero_point_change_on_adsorbing_eV": 0.03, "free_energy_of_adsorption_at_10_Pa_eV": {"rev-vdW-DF2": [0.65, 0.78, 0.91], "r²SCAN+rVV10": [0.62, 0.76, 0.89], "optB88-vdW": [0.63, 0.77, 0.9]}, "log10_rate_constant_per_s": {"rev-vdW-DF2": [11.6, 11.6, 11.5], "r²SCAN+rVV10": [11.4, 11.4, 11.3], "optB88-vdW": [11.5, 11.5, 11.4], "range": [0.2, 0.2, 0.2]}, "unbound_at_this_structure_or_too_weakly_bound_for_a_rate_in": ["RPBE"]}, "in_rev-vdW-DF2": {"bonded": "no bond to the slab", "bonds_to_the_slab_Å": "none, and the nearest contact is 2.78 Å", "own_bonds_Å": {"H1–H2": 0.76}, "bader_charge_e": -0.01, "bader_charges_e": {"H1": 0.0, "H2": -0.01}, "work_function_eV": {"clean": 5.95, "with_it": 5.91}, "largest_move_of_a_slab_atom_Å": 0.0, "wavenumbers_cm-1": "63 93 105 147 148 4199", "structure_Å": "H1 0.00 0.00 3.53; H2 0.01 0.00 2.78"}, "run_times": ["a search for a fragment's poses with the learned potential PET-MAD (78 atoms): 209 s on 16 vCPUs (Intel Xeon).", "relaxations with a learned potential, and not DFT (78 atoms): 3 s on one shared H100.", "rev-vdW-DF2 relaxation of a slab, 6 runs (76 to 78 atoms): 85 to 518 s each on 16 vCPUs (AMD EPYC, Intel Xeon).", "rev-vdW-DF2 single point on a slab, with a search for lower electronic states, 3 runs (76 to 78 atoms): 46 to 495 s each on 16 vCPUs (AMD EPYC, Intel Xeon).", "r²SCAN+rVV10 single point on a slab, with a search for lower electronic states, 2 runs (76 to 78 atoms): 208 to 240 s each on 16 vCPUs (AMD EPYC).", "optB88-vdW single point on a slab, with a search for lower electronic states, 2 runs (76 to 78 atoms): 71 to 72 s each on 16 vCPUs (AMD EPYC).", "RPBE single point on a slab, with a search for lower electronic states, 2 runs (76 to 78 atoms): 53 to 78 s each on 16 vCPUs (AMD EPYC).", "rev-vdW-DF2 force constants of an adsorbate by finite differences in the DFT code (78 atoms): 189 s on 16 vCPUs (AMD EPYC)."]}